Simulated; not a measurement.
{"formula": "VWRu2", "space_group": "P4/mmm", "property": "optical response and colour of a metal", "method": {"name": "r²SCAN", "program": "dft", "known_error": "In our tests on 21 metals, its reflectance near 633 nm missed the measured one by 4 percentage points in the median, but by 19 to 28 in copper, TiN and AuAl₂, and in an earlier test by 38 in VN."}, "notes": ["The spectrum is that of independent particles, without local fields or spin–orbit coupling. The free electrons' damping isn't calculated, but taken as 0.1 eV. The transitions between bands are smeared by 0.1 eV, and their lifetimes, which would smooth peaks and dips, are left out.", "A reflectance is a flat surface's at normal incidence, and the colour is that of its mirror reflection in daylight. They and ε are means over polarisations. The film is free-standing and has that mean ε, and the sunlight is AM1.5G. The sphere is far smaller than the wavelength, and a value for a range is a mean over photon energy. The dip is the lowest clear local minimum from 390 to 750 nm, and its place is only rough.", "The lowest plasmon is taken as the first energy at which ε₁ rises through zero with an ε₂ under 2, or under 5 if that zero is sharp."], "structure": {"cell": {"a": 2.871, "c": 6.827}, "sites": [["V", "1a", 0, 0, 0], ["W", "1b", 0, 0, 0.5], ["Ru", "2h", 0.5, 0.5, 0.2187]], "relaxed_in": "r²SCAN", "starting_structure": "a calculated one from the Alexandria database"}, "values": {"unscreened_plasma_energy_of_free_electrons_eV": 5.15, "least_unscreened_plasma_energy_over_polarisations_eV": 3.59, "polarisation_of_plasmon_and_onset": "across c", "lowest_plasmon_eV": null, "interband_onset_eV": null, "reflectance_percent": {"450 nm": 62, "550 nm": 63, "633 nm": 62, "650 nm": 63}, "permittivity_at_633_nm": {"ε1": 4.0, "ε2": 39}, "dip_in_reflectance": {"wavelength_nm": 420, "reflectance_percent": 61}, "interband_ε2": {"0.5 eV": 31, "0.75 eV": 34, "1 eV": 50, "1.25 eV": 66, "1.5 eV": 53, "2 eV": 38, "3 eV": 33, "5 eV": 13}, "colour_CIELAB": {"L*": 83, "a*": 0, "b*": 0, "C*": 1}, "sunlight_absorbed_by_an_opaque_piece_percent": 35, "daylight_through_a_10_nm_film_percent": 10, "width_of_hyperbolic_range_eV": 0.0, "absorption_of_a_small_sphere_in_water_um2_per_um3": {"400 to 700 nm": 7.2, "700 to 1350 nm": 2.4}, "mean_interband_ε2_from_800_to_2500_nm": 48}, "ground_state": {"method": "r²SCAN", "program": "dft", "energy_above_hull_meV_per_atom": 88, "magnetic_order": "none"}, "notes_on_the_results": {"notes": ["The free electrons' plasma energy is 5.15 eV (5.8 across c and 3.6 along c). The plasmon is given for light polarised across c, where the crystal conducts best. That polarisation's ε₁ first rises through zero at 0.76 eV, but with an ε₂ of 46 that is too damped to count as a plasmon. That polarisation has no plasmon up to 24 eV.", "Up to 8 eV, the mean ε₂ of the transitions between bands has a local peak of 67 at 1.3 eV. For light polarised across c, the ε₂ of the transitions between bands is already over 1 at 0.3 eV, the lowest energy that is looked at, so no onset is given.", "The absorption of a small sphere of it in water has no strong, clear peak between 0.5 and 5 eV, but rises to 33 μm² per μm³ by 5 eV. The sphere's plasmon needs ε₁ near −3.5 and a small ε₂.", "From 2.57 eV to 3.00 eV, ε₁ is negative for one polarisation and positive for another, and that is the widest of several such stretches. But to count as hyperbolic it has to be larger in size than ε₂ in both, and no such range is 0.05 eV wide. Within that stretch it comes nearest at 2.76 eV, where ε is −2.4 + 33i across c and 2.9 + 35i along c."]}, "run_times": {"this_property": ["r²SCAN single point with independent-particle optics (4 atoms, 1,024 k-points, 70 bands, k·p interpolation between the k-points): 59 s on 4 vCPUs (Intel Xeon)."]}}